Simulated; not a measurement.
{"formula": "C6H4Cl2N2Ni", "space_group": "Pnma", "property": "refractive index and optical absorption", "method": {"name": "r²SCAN+rVV10 by independent particles, moved to HSE06's gap, without excitons, local fields, phonons or spin–orbit coupling", "program": "dft", "known_error": "We have no test on magnets, and in our tests on 54 other crystals with direct gaps over 1.2 eV, it missed the refractive index measured below the gap by 3% on average."}, "notes": ["In a magnet one shift for all transitions is crude, and those within an ion's own shell, which colour many such crystals, are missing. Local fields would lower the index and the absorption most for light polarised perpendicular to its chains.", "The onsets share the error of HSE06's gap. In our tests on 44 magnetic insulators of 3d metals, HSE06 missed the measured gap, mostly an edge of absorption, by 0.7 eV on average, and was usually too wide.", "Coordinates of k are in the reciprocal axes of the conventional cell.", "The remaining notes are on the crystal's structure and ground state.", "Another structure of this formula may hold other molecules, as an isomer does, and then isn't a form of the same compound.", "Without a U, the gap in r²SCAN+rVV10 of a compound with moments on an open d shell can be several times too narrow.", "r²SCAN+rVV10 can choose the wrong magnetic order, or give one to a crystal that really has none."], "caution": "The crystal's structure or ground state is in some doubt; see the notes after the results.", "values": {"refractive_index_at_long_wavelengths": 1.8, "electronic_permittivity": 3.25, "refractive_index_at_589_nm": 1.85, "refractive_index_at_589_nm_by_polarisation": {"along a": 1.85, "along b": 1.66, "along c": 2.01}, "birefringence_at_long_wavelengths": 0.318, "birefringence_at_589_nm": 0.349, "abbe_number": 25, "onset_of_direct_absorption_at_1_per_μm_eV": 4.12, "onset_above_band_gap_eV": 0.55, "onset_of_direct_absorption_at_10_per_μm_eV": 4.72, "direct_absorption_at_589_nm_per_μm": 0, "efficiency_of_an_ideal_solar_cell_0.5_μm_thick_by_direct_absorption_percent": 0.0}, "structure": {"cell": {"a": 15.461, "b": 3.511, "c": 14.072}, "sites": [["Ni", "4c", 0.0092, 0.25, 0.1108], ["C", "4c", 0.0753, 0.25, 0.3078], ["C", "4c", 0.1103, 0.25, 0.4772], ["C", "4c", 0.1371, 0.25, 0.3804], ["C", "4c", 0.183, 0.25, 0.1941], ["C", "4c", 0.225, 0.25, 0.3569], ["C", "4c", 0.2477, 0.25, 0.2618], ["N", "4c", 0.0899, 0.25, 0.5563], ["N", "4c", 0.0986, 0.25, 0.2165], ["H", "4c", 0.0067, 0.25, 0.3237], ["H", "4c", 0.1982, 0.25, 0.119], ["H", "4c", 0.2743, 0.25, 0.4117], ["H", "4c", 0.3147, 0.25, 0.24], ["Cl", "4c", 0.07, 0.25, 0.8188], ["Cl", "4c", 0.4127, 0.25, 0.5261]], "relaxed_in": "r²SCAN+rVV10", "starting_structure": "a measured one from the Crystallography Open Database"}, "ground_state": {"method": "r²SCAN+rVV10", "program": "dft", "energy_above_hull_meV_per_atom": 256, "magnetic_order": "antiferromagnetic", "kind_of_order_is_decided_in_this_method": false}, "notes_on_the_results": {"notes": ["Every transition is moved up by 1.33 eV, which makes the least direct gap 3.92 eV, as in HSE06. The band gap in HSE06 is 3.57 eV, and without phonons nothing is absorbed between the two.", "The transition across r²SCAN+rVV10's least direct gap, at a point near k = (0.26, 0.18, 0.43), is forbidden or nearly so: its Kane energy 2|p|²/m is under 0.01 eV. The first transition at that point whose mean Kane energy is 1 eV or more lies 1.94 eV higher.", "Some polarisation reaches 1 per μm at 3.96 eV, and at 4.29 eV all of them do, a spread of 0.33 eV. By axis, it is first reached at 3.96 eV along a, 4.29 eV along b and 4.03 eV along c. In between, the strongest absorption falls back to 1.1 per μm, at 4.03 eV.", "Up to 11 eV, the mean ε₂, smoothed by 0.1 eV, has peaks of 0.99 at 4.8 eV, 7.1 at 5.9 eV, 4.5 at 6.4 eV and 2.6 at 9.7 eV.", "The remaining notes are on the crystal's structure and ground state.", "Another structure of this formula, in space group Amm2, lies 7 meV per atom below the crystal.", "The magnetic order is undecided, since the lowest states are too close to rank with confidence."]}, "run_times": {"this_property": ["HSE06 single point with band energies (60 atoms, 10 k-points, bands at 10 k-points, spin-polarised): 1.7 min on 32 vCPUs (AMD EPYC).", "r²SCAN+rVV10 single point with independent-particle optics (60 atoms, 56 k-points, 28-point k-mesh for the optics, 328 bands, k·p interpolation between the k-points, spin-polarised): 3.0 min on 16 vCPUs (AMD EPYC).", "r²SCAN+rVV10 single point with independent-particle optics (60 atoms, 56 k-points, 1 k-point for the optics, 111 empty bands, spin-polarised): 2.9 min on 16 vCPUs (AMD EPYC).", "Together these used 2.5 vCPU-hours."]}}